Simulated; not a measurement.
{"formula": "MoFe2GaN", "space_group": "P4/mmm", "property": "magnetic ground state among collinear orders", "method": {"name": "r²SCAN", "program": "dft", "known_error": "On metals of V to Ni other than oxides and halides in our tests, it told rightly whether a magnet has a net moment or is an antiferromagnet in 82 of 96, made strong magnets' net moments 14% too large on average, and gave moments to 13 of 22 that have no magnetic order. Its competing phases and elements may have used any of our builds. Put on one zero, their energies agreed within 0.13 meV per atom in nine of ten, but about one magnetic run in fifty ended in another state."}, "notes": ["The moments are spins alone, and a site's is that within a sphere whose radius is about 0.4 of its atom's shortest bond.", "Moments that are too large can reverse the polarisation's sign, as they do in iron.", "In our tests r²SCAN made most magnetic metals' net moments too large, a few by over half. A weak moment can be several times too large, and even a large one may not be real."], "caution": "Some of these results are doubtful; see the notes after them.", "structure": {"cell": {"a": 3.809, "c": 4.089}, "sites": [["Mo", "1a", 0, 0, 0], ["Fe", "2e", 0, 0.5, 0.5], ["Ga", "1c", 0.5, 0.5, 0], ["N", "1b", 0, 0, 0.5]], "relaxed_in": "r²SCAN", "starting_structure": "a calculated one from the Alexandria database"}, "values": {"magnetic_order": "ferromagnetic", "kind_of_order_is_decided_in_this_method": true, "net_moment_μB_per_formula_unit": 4.05, "magnetisation_T": 0.8, "site_moments_μB": {"Mo": -0.2, "Fe": 2.15, "Ga": -0.07}, "spin_polarisation_at_fermi_level_percent": -90, "list_of_orders": [{"order": "parallel spins", "energy_meV_per_magnetic_atom": 0}, {"order": "spins opposed in 1/4 of the Fe–Fe pairs at 2.69 Å, half of the other Fe–Fe pairs at 3.81 Å, half of the bridged Fe–Fe pairs at 3.81 Å and none of the Fe–Fe pairs at 4.09 Å", "energy_meV_per_magnetic_atom": 51}, {"order": "spins opposed in none of the Fe–Fe pairs at 2.69 Å, none of the other Fe–Fe pairs at 3.81 Å, none of the bridged Fe–Fe pairs at 3.81 Å and all of the Fe–Fe pairs at 4.09 Å", "energy_meV_per_magnetic_atom": 77}, {"order": "spins opposed in half of the Fe–Fe pairs at 2.69 Å, all of the other Fe–Fe pairs at 3.81 Å, all of the bridged Fe–Fe pairs at 3.81 Å and none of the Fe–Fe pairs at 4.09 Å", "energy_meV_per_magnetic_atom": 77}]}, "ground_state": {"method": "r²SCAN", "program": "dft", "energy_above_hull_meV_per_atom": 144}, "notes_on_the_results": {"notes": ["By their coarse meshes of k-points, the list's energies can be several meV off.", "The polarisation is averaged over about 0.1 eV, and is negative since it favours the minority spin.", "The pairs that N bridges at over 140° are Fe–N–Fe at 3.81 Å (180°), all parallel; and Mo–N–Mo at 4.09 Å (180°), all parallel.", "This is the lowest state found from 15 collinear starts. The list's distances and energies, per Fe, are from rougher runs with fewer k-points, on the structure relaxed from parallel spins. With the two compared states relaxed and with the full k-points, the best other state of short period (spins opposed in half of the Fe–Fe pairs at 2.69 Å, all of other Fe–Fe at 3.81 Å, all of bridged Fe–Fe at 3.81 Å and none of Fe–Fe at 4.09 Å) lies 69 meV per Fe higher. An order that turns over less often, as with two layers up and two down, or unevenly, as with one spin in four, lies closer to parallel spins, at +51 meV per Fe in the rougher runs, but isn't counted as the best other state. The list leaves out further states, from +78 up."]}}